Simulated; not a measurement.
{"formula": "Al3.778Bi0.222C3", "space_group": "R-3m", "property": "random alloy", "of": {"alloy": "(Al1-xBix)4C3", "x": 0.056}, "method": {"name": "r²SCAN on a special quasirandom cell of 126 atoms, at 0 K and without the entropy of mixing; the gap is HSE06's without spin–orbit coupling, self-consistent on one k-point, plus what a dense mesh adds in the end members, and with degenerate band edges averaged", "program": "The DFT code, and icet 4.0 for the arrangement", "known_error": "In our tests on 56 compounds of Tl, Pb or Bi, HSE06 without spin–orbit coupling missed the measured gap by 0.5 eV on average, and was usually too wide."}, "notes": ["In our tests two codes' mixing energies differed by up to 1.3 meV per atom, which here would be 0.04 eV in the interaction parameter.", "The cell holds only 4 Bi atoms, so it is a rough stand-in for a random alloy.", "The distances are means over each shared site's 3 or 4 nearest atoms in the structure that is given, and leave out any bond that the cell has formed since.", "Bi is spread evenly over 2 kinds of site, though real atoms may prefer one.", "Coordinates of k are in the reciprocal axes of the conventional cell."], "caution": "Some of these results are doubtful; see the notes after them.", "values": {"band_gap_eV": 1.38, "band_gap_with_spin_orbit_eV": null, "gap_type": null, "bowing_at_this_x_eV": null, "end_members_gaps_in_this_structure_eV": {"Al4C3": 2.15}, "mixing_energy_meV_per_atom": 79.2, "interaction_parameter_eV_per_shared_site": 2.64, "formation_energy_eV_per_atom": -0.034, "density_g_per_cm3": 3.64, "volume_Å3_per_atom": 12.01, "volume_above_vegards_law_percent": 0.6, "mean_lengths_of_the_given_structures_bonds_Å": {"Al–C": 2.06, "Bi–C": 2.42}}, "structure": {"cell": {"a": 3.364, "c": 25.735}, "sites": [[{"Al": 0.944, "Bi": 0.056}, "6c", 0, 0, 0.1282], [{"Al": 0.944, "Bi": 0.056}, "6c", 0, 0, 0.2939], ["C", "3a", 0, 0, 0], ["C", "6c", 0, 0, 0.218]], "relaxed_in": "r²SCAN", "starting_structure": "one between the relaxed Al4C3 and C3Bi4, both begun in the structure of Al4C3, which is a measured one from the Crystallography Open Database"}, "ground_state": {"method": "r²SCAN", "program": "dft", "energy_above_hull_meV_per_atom": 174}, "notes_on_the_results": {"notes": ["The cell didn't keep the structure that is given, since its atoms moved up to 1.0 Å from their sites, so its values are those of a distorted form.", "The valence top has only 5% of its weight at zone-boundary point k = (0, 0, 1.5) and the conduction bottom has only 22% of its weight at zone-boundary point k = (0, 0.5, 1). So the gap is neither direct nor indirect, and may be that of an impurity level within Al4C3's gap.", "The gap with spin–orbit coupling has no value, since the valence top's levels lie 0.20 eV apart in this cell, and the coupling moves them differently. Taken as it stands, the coupling's change of −0.03 eV would give 1.35 eV.", "The bowing has no value, since C3Bi4 has no gap in this structure.", "By a learned potential, C3Bi4 would distort in this structure and gain 410 meV per atom. Its energy and volume leave that out, while the alloy's cell was free to distort, so the mixing energy may be too low, and the departure from Vegard's law may be the distortion's.", "Among measured and predicted phases the hull is of Al4C3 (R-3m), Bi and C, and lies 95 meV per atom below the end members in this structure, from which the mixing energy is taken.", "The structure is the supercell's average, in Al4C3's symmetry, and the atoms lie up to 0.98 Å from its sites. A learned potential took the relaxation's first steps, and DFT finished it.", "The formation energy is relative to fcc Al, rhombohedral Bi and graphite."]}, "run_times": {"this_property": ["r²SCAN single point, 2 runs (7 atoms): 3 s (121 k-points, spin-polarised) and 3 s (578 k-points) on 4 vCPUs (AMD EPYC).", "r²SCAN relaxation (7 atoms, 121 k-points, 5 steps): 3 s on 4 vCPUs (AMD EPYC).", "r²SCAN single point with band energies, 2 runs (7 atoms, 121 k-points): 3 s (bands at 95 k-points) and 9 s (bands at 22 k-points) on 4 vCPUs.", "The learned potential PET-MAD, first guess at the structure, which DFT may not use (7 atoms): 13 s on 4 vCPUs (AMD EPYC).", "r²SCAN single point, 12 runs: from 6 s to 20 s (both of those: 7 atoms, 144 k-points) on 4 vCPUs, summing to 2.4 min.", "r²SCAN single point, 2 runs (14 atoms, 128 k-points, spin-polarised, light settings): 11 to 12 s each on 16 vCPUs (Intel Xeon).", "r²SCAN relaxation, 3 runs (7 atoms): from 7 s (100 k-points, 5 steps) to 12 s (256 k-points, 8 steps) on 4 vCPUs (AMD EPYC), summing to 27 s.", "r²SCAN relaxation, 4 runs: from 11 s (7 atoms, 675 k-points, 5 steps) to 98 s (126 atoms, 2×2×2 k-mesh, 6 steps) on 16 vCPUs (Intel Xeon), summing to 2.4 min.", "r²SCAN single point with band energies, 2 runs: 10 s (7 atoms, 392 k-points, bands at 180 k-points) and 48 s (126 atoms, 1 k-point, bands at 14 k-points) on 16 vCPUs.", "r²SCAN single point with band energies (7 atoms, 18 k-points, bands at 10 k-points): 6 s on 4 vCPUs (Intel Xeon).", "The learned potential PET-MAD, relaxations of the shaken end members, with the choice of their supercell (126 atoms): 5.4 min on 4 vCPUs (AMD EPYC).", "HSE06 single point with band energies, 3 runs (7 atoms, bands at 10 k-points): from 13 s (121 k-points) to 30 s (100 k-points) on 16 vCPUs (Intel Xeon), summing to 59 s.", "icet and the learned potential PET-MAD, search for a special quasirandom structure, and its relaxation to start DFT from (126 atoms): 3.3 min on 4 vCPUs (AMD EPYC).", "r²SCAN relaxation, unconverged (126 atoms, 2×2×2 k-mesh, 16 steps): 5.0 min on 16 vCPUs (Intel Xeon).", "r²SCAN+SOC single point with band energies (7 atoms, 18 k-points, bands at 10 k-points): 9 s on 4 vCPUs (Intel Xeon).", "r²SCAN+SOC single point with band energies (126 atoms, 1 k-point, bands at 2 k-points): 66 s on 16 vCPUs (Intel Xeon).", "HSE06 single point with unfolded bands (126 atoms, 1 k-point, bands at 5 k-points): 14 min on 16 vCPUs (Intel Xeon).", "Together these used 7.4 vCPU-hours.", "Its runs, timed or not, include those on its pure end members."]}}